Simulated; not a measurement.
{"property": "XPS core-level shifts at a defect", "host": "rutile TiO₂", "formula": "TiO2", "space_group": "P4_2/mnm", "defect": "F on a site of O", "symbol": "F_O(+1)", "charge": 1, "series": ["Core-level shifts of the host's atoms around a guest on a site of O in rutile TiO₂"], "method": "Every value is calculated by DFT, and not measured, in the plane-wave PAW program VASP 6.6.1. The cell has 144 sites, on a lattice from r²SCAN in our DFT code, with one mean-value k-point, a cutoff of 410 eV and the PAW files F, O and Ti_sv. The start is the lowest state of this charge in an earlier search of many sites, shapes and spins, in r²SCAN and HSE06. Its relaxation is in the meta-GGA r²SCAN, as a closed shell. That state's bonds, charges and core levels are used to choose at most three atoms, within 5.5 Å of the defect. On that structure, r²SCAN, the screened hybrid HSE06 and the GGA PBEsol give each one's binding energy as the difference of two total energies (ΔSCF), without and with a whole core hole. Its electron leaves the cell, the valence electrons relax, and the atoms and the other core electrons are held. The hole has no spin, and there is no spin–orbit coupling. Such an energy holds a constant of the PAW file, so only its shift is given, from a reference in the same supercell. Our own code aligns each cell with the perfect one by its far atoms' core levels, and takes out the potential of a charged defect's images, as Kumagai and Oba's point charges (Phys. Rev. B 89, 195205) in the crystal's calculated static permittivity. Bader charges are from critic2, with the smooth valence density summed in the whole density's basins, so they can differ from all-electron ones. The warm-ups start from neutral atoms' density, which in a charged cell draws a harmless warning from VASP's mixer (BRMIX).", "definitions": "A positive shift is to a higher binding energy. It's that between two peaks of one sample, with one Fermi level, in the limit of few defects. A defect that moves the Fermi level also moves all the peaks together, which isn't counted. A charged defect's own potential is counted, with no screening by free carriers or by a nearby defect of the other sign. The initial-state part is from the Kohn–Sham core level in the ground state, and the screening part is the rest, which is negative where the electrons screen the hole better than at the reference. The final state is the one that an SCF with a closed shell reached, and there are no satellites, widths or intensities. Few atoms lie beside a dilute defect, so a shift doesn't show that its peak could be seen. A small v is a vacancy.", "lab_check": "This method missed its lab check, whose mark was a mean miss of 25%. On 36 shifts of a host's atom with one or two known bonds changed, r²SCAN's mean miss was 0.63 eV, or 56% of the measured shifts' mean size (59% in HSE06 and 52% in PBEsol). Of the 34 that were measured at 0.3 eV or more, it gave 33 the right sign and 1 almost no shift, but it gave the smaller shift of Si–H in silicon the wrong sign. All are lines of O, C, Si, Ge or As, so no metal's line was checked, and none was measured at a lone defect in a bulk crystal. They are of the same bond at a surface, at an interface or in a film, where its strain, screening and charge differ. Our shift was too large in 13 of the 14 where our defect was charged (mostly O–H), and too small in 15 of the 22 where it was neutral. On 6 shifts between two forms of a guest, mostly in heavily doped or implanted samples, r²SCAN's mean miss was 2.55 eV (89%), with every sign right. Most of that miss is from two shifts in SiO₂ between forms of opposite charge, which it made about 2.5 times too large.", "known_error": "In our tests in r²SCAN, a cell about twice as large moved 35 shifts at 16 charged defects by a mean 0.02 eV (1.5% of their mean size) and at most 0.08, and 12 shifts at 6 neutral ones by a mean 0.04 eV (6%) and at most 0.15, at a deep defect in silicon. A cutoff of 600 eV with harder PAW files for the light elements moved 20 shifts by a mean 0.01 eV (0.7%). Like atoms' core levels in the perfect cells differ by up to 0.04 eV, and mostly by under 0.01, so a shift of under 0.1 eV means little. Searching 61 defects again, with three times the random moves, found a lower state at 7 of their 183 stable charges (4%).", "notes": ["F's own line isn't given, as this defect is the reference for F's other forms in this crystal."], "lines": [{"line": "Ti 2p", "atom": "Ti2", "which": "the Ti whose bonds the defect changes most, or one of several such, which is on or near a site of its own, 2.1 Å from the nearest part of the defect", "neighbours_in_r²SCAN": "5 O at 1.84 to 1.94 Å and 1 F at 2.11 Å", "Bader_charge_in_r²SCAN_e": 2.33, "against": "the line of Ti in the perfect crystal", "shift_eV": {"r²SCAN": -0.05, "HSE06": -0.06, "PBEsol": -0.05}, "agreement_between_methods": "The three methods agree that it's within 0.1 eV of zero. They span 0.01 eV.", "parts_in_r²SCAN_eV": {"initial_state": -0.1, "screening": 0.05}, "alignment_and_images_included_in_r²SCAN_eV": -0.02, "reference_sites_in_r²SCAN": [{"neighbours": "6 O at 1.95 to 1.98 Å", "Bader_charge_e": 2.34}]}, {"line": "O 1s", "atom": "O19", "which": "of the O at and around the defect, the one with the largest initial-state shift, which is on or near a site of its own, 3.9 Å from the nearest part of the defect", "neighbours_in_r²SCAN": "3 Ti at 1.82 to 2.02 Å", "Bader_charge_in_r²SCAN_e": -1.14, "against": "the line of O in the perfect crystal", "shift_eV": {"r²SCAN": 0.31, "HSE06": 0.33, "PBEsol": 0.29}, "agreement_between_methods": "The three methods agree on the sign. They span 0.04 eV, or 13% of their mean size.", "parts_in_r²SCAN_eV": {"initial_state": 0.23, "screening": 0.08}, "alignment_and_images_included_in_r²SCAN_eV": -0.02, "reference_sites_in_r²SCAN": [{"neighbours": "3 Ti at 1.95 to 1.98 Å", "Bader_charge_e": -1.17}]}], "structure_in_r²SCAN": {"shape": "One F lies on a 3-fold site of O, with 3 Ti at 2.11 to 2.12 Å and 1 O at 2.54 Å.", "largest_force_eV_per_Å": 0.03, "triplet_above_the_closed_shell_at_this_structure_and_k_point_eV": 2.39, "nearest_and_most_shifted_atoms": {"columns": "atom, x, y and z (Å from the defect's middle), Bader charge (e), and initial-state shift (eV; O 1s and Ti 2p) from its own site in the perfect crystal, or for one of the defect's own atoms from its reference", "rows": ["F1 0.000 0.000 0.000 -0.78 –", "Ti2 -1.495 -1.496 0.001 +2.33 -0.10", "Ti3 0.999 1.006 -1.569 +2.34 -0.03", "Ti4 1.001 1.004 1.571 +2.34 -0.03", "O5 1.797 1.798 0.001 -1.18 -0.05", "O6 -0.482 -2.271 1.463 -1.16 -0.01", "O7 -0.483 -2.271 -1.463 -1.16 -0.01", "O8 -2.272 -0.482 -1.462 -1.16 -0.01", "O9 -2.272 -0.483 1.463 -1.16 -0.01", "O10 2.302 -0.470 -1.471 -1.17 +0.00", "O11 2.303 -0.471 1.472 -1.17 +0.00", "O12 -0.473 2.304 1.472 -1.17 +0.00", "O13 -0.474 2.304 -1.471 -1.17 +0.00", "O14 0.029 0.030 -2.941 -1.17 +0.01", "O15 0.029 0.030 2.942 -1.17 +0.01", "O16 1.816 -2.780 0.000 -1.17 -0.08", "O17 -2.783 1.816 0.000 -1.17 -0.08", "O18 1.825 1.827 -2.970 -1.14 +0.23", "O19 1.826 1.827 2.971 -1.14 +0.23", "O20 -2.800 -2.799 0.000 -1.16 +0.20", "O21 0.013 -4.576 0.000 -1.17 -0.08", "O22 4.612 0.019 0.000 -1.17 -0.08"]}, "primitive_cell_Å": ["0.0000 0.0000 2.9532", "4.5962 0.0000 0.0000", "0.0000 4.5962 0.0000"], "supercell_matrix": [[3, 0, 2], [-3, 2, 0], [-3, 0, 2]], "nearest_image_Å": 12.8}, "run_times": ["r²SCAN relaxation in VASP, with core levels and a triplet's single point (144 atoms): 824 s on 16 vCPUs (AMD EPYC).", "r²SCAN relaxation of the perfect cell in VASP, with core levels and Bader charges (144 atoms): 364 s on 16 vCPUs (AMD EPYC).", "r²SCAN single point in VASP, and its Bader charges in critic2, 2 runs (144 atoms): 256 to 291 s each on 16 vCPUs (AMD EPYC).", "r²SCAN single points without a core hole and with each, in VASP, from a semilocal warm-up, 3 runs (144 atoms): 408 to 962 s each on 16 vCPUs (AMD EPYC, Intel Xeon).", "HSE06 single point without a core hole, in VASP, from a semilocal warm-up, 2 runs (144 atoms): 1,307 to 1,657 s each on 16 vCPUs (AMD EPYC, Intel Xeon).", "HSE06 single point with a core hole, in VASP, from a semilocal warm-up, 4 runs (144 atoms): 1,921 to 5,433 s each on 16 vCPUs (AMD EPYC).", "PBEsol single points without a core hole and with each, in VASP, from a semilocal warm-up, 3 runs (144 atoms): 265 to 696 s each on 16 vCPUs (AMD EPYC).", "PBEsol single point without a core hole, in VASP, from a semilocal warm-up (144 atoms): 177 s on 16 vCPUs (AMD EPYC)."]}